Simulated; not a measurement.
{"material": "amorphous Zn₅₃Sn₃₀Si₁₇ oxide", "nominal_atomic_percent": {"O": 59.51, "Si": 6.88, "Sn": 12.15, "Zn": 21.46}, "how_its_cells_were_made": "The learned potential PET-MAD-S 1.6 cooled 6 melts of about 100 atoms (starting temperature 2900 to 3800 K) at 63 to 83 K/ps, with its pressure corrected to DFT's, to 45% of their starting temperature, and then to 300 K in a few ps. VASP, in r²SCAN+rVV10 without spin, then relaxed each glass's atoms and volume at 0 K. Springs kept the hot anions from pairing. So fast a quench leaves more disorder than a real glass has, and the composition may really crystallise or unmix.", "cell": "Number 2 of 6. One cell's values scatter about the glass's.", "atoms_in_the_cell": {"O": 60, "Si": 7, "Sn": 12, "Zn": 22}, "structure": {"method": "A learned potential's quench, last relaxed in r²SCAN+rVV10 by our DFT code.", "cubic_cell_side_angstrom": 10.737, "positions_angstrom": {"O": [[6.0, 3.74, 2.01], [6.7, 2.35, 4.24], [4.23, 7.74, 4.9], [10.21, 1.06, 0.56], [2.35, 0.35, 2.02], [1.38, 3.52, 4.23], [4.04, 7.14, 9.84], [9.55, 2.37, 2.93], [2.29, 7.29, 7.67], [3.39, 3.8, 2.61], [7.4, 6.76, 5.94], [0.71, 4.26, 7.22], [8.68, 9.99, 10.02], [5.38, 4.2, 9.72], [10.21, 4.45, 10.02], [4.79, 6.08, 7.61], [1.77, 9.94, 7.22], [3.51, 3.27, 8.1], [3.06, 10.3, 10.21], [2.77, 8.17, 1.75], [5.94, 9.43, 10.49], [8.57, 1.23, 5.71], [2.75, 10.28, 4.62], [9.07, 9.34, 6.24], [8.34, 5.22, 2.56], [1.09, 3.07, 1.65], [9.72, 1.42, 8.73], [4.27, 3.18, 5.62], [10.22, 5.66, 4.88], [2.68, 4.77, 10.16], [6.95, 6.27, 0.06], [4.38, 6.16, 1.83], [6.92, 10.11, 4.76], [8.55, 3.86, 5.24], [4.32, 1.44, 3.6], [1.49, 5.59, 2.15], [4.58, 9.85, 2.7], [10.31, 7.09, 7.82], [4.47, 0.56, 7.93], [6.39, 7.6, 2.76], [0.51, 10.03, 9.61], [3.99, 2.43, 10.64], [9.4, 7.06, 0.21], [10.65, 10.67, 4.27], [5.97, 5.16, 4.3], [4.32, 8.67, 7.58], [6.89, 2.77, 6.99], [0.04, 9.38, 1.78], [1.86, 1.74, 6.7], [9.11, 7.75, 3.63], [1.37, 7.52, 10.39], [8.11, 10.49, 2.3], [6.99, 8.04, 8.5], [1.54, 1.93, 9.6], [5.92, 1.03, 1.42], [8.08, 3.24, 0.49], [1.11, 7.95, 5.4], [7.11, 10.7, 7.35], [6.6, 1.32, 9.64], [2.54, 5.52, 5.7]], "Si": [[7.64, 2.58, 5.56], [7.94, 10.46, 5.97], [3.79, 3.73, 9.63], [9.94, 0.26, 9.87], [3.42, 0.17, 3.26], [3.81, 7.21, 8.25], [1.82, 4.08, 2.7]], "Sn": [[2.43, 3.64, 6.25], [5.8, 9.78, 8.53], [0.75, 6.15, 6.33], [1.64, 9.38, 0.6], [8.25, 5.89, 4.42], [4.94, 3.47, 3.76], [2.53, 0.69, 8.44], [6.08, 2.71, 0.26], [9.97, 0.43, 2.49], [4.44, 7.83, 2.91], [2.76, 6.34, 0.67], [2.87, 8.73, 5.97]], "Zn": [[0.78, 8.57, 8.33], [7.88, 1.68, 8.31], [1.14, 0.55, 5.5], [5.88, 6.11, 9.28], [7.57, 8.91, 3.36], [9.91, 7.58, 1.92], [5.05, 2.3, 7.21], [10.7, 6.28, 9.7], [7.34, 0.03, 0.44], [7.89, 3.28, 2.55], [5.44, 6.25, 5.79], [2.3, 1.92, 0.72], [10.25, 3.63, 4.39], [10.29, 8.81, 4.75], [7.8, 8.05, 10.31], [8.53, 5.19, 0.24], [0.25, 3.16, 8.75], [6.34, 5.78, 1.87], [4.6, 10.51, 0.67], [8.43, 7.73, 7.25], [10.11, 3.07, 0.75], [6.26, 0.6, 3.32]]}}, "density": {"method": "The volume that VASP's r²SCAN+rVV10 gave after the learned potential's quench.", "known_error": "It was 4% from the measured density (root mean square) in 45 oxide glasses and dense films.", "g_per_cm3": 5.39}, "thermal_conductivity": {"method": "Calculated by the harmonic theory of Allen and Feldman, in r²SCAN+rVV10 without spin, by our plane-wave PAW DFT code. That relaxed the cell's atoms again at its volume, to 0.003 eV/Å, and found its force constants by perturbation theory, at 500 eV and Γ. They were interpolated to 4×4×4 wavevectors, with the long-ranged forces of the Born charges. A mode's diffusivity sums its couplings to the others by the heat flux, and we gave that sum's delta function a Gaussian's standard deviation of 1 meV, which is four spacings of the lower half of the modes. The modes have Bose–Einstein statistics, and the structure is frozen at every temperature. Anharmonicity, the long free paths of sound waves, any electrons' heat and a film's interfaces are left out.", "known_error": "It usually reads low, and it failed its check on films. For about 55 bulk oxide glasses at room temperature, it gave a median 0.8 of the measured value, and 0.65 to 1.1 for eight in ten. About a quarter of those were measured as diffusivities, which we multiplied by our own heat capacities. For 19 oxide and nitride films the median was 0.8 too, but that range was 0.5 to 1.6, and it predicted the changes between one laboratory's films no better than assuming none. In–Zn and In–Ga–Zn oxides read 0.45 to 0.75, and no oxide of Hf or Zr could be checked. Other temperatures are nearly unchecked, and the cold values can be much lower still, as Si₃N₄'s was at 100 K.", "at_300_k_w_per_m_k": 0.733, "along_x_y_and_z_at_300_k_w_per_m_k": [0.751, 0.752, 0.695], "by_temperature_w_per_m_k": {"100 K": 0.424, "150 K": 0.553, "200 K": 0.637, "250 K": 0.693, "300 K": 0.733, "400 K": 0.781, "500 K": 0.808, "600 K": 0.824}}, "dielectric_response": {"method": "Perturbation theory in r²SCAN+rVV10 by our DFT code, on a shifted 2×2×2 mesh, with the ions' part from the harmonic modes at Γ. One soft mode can dominate that part in a cell.", "known_error": "These weren't themselves checked against measurements. In 356 oxide cells both constants were a median 2% above those of a method in VASP, whose static constant erred by about 25% against measured oxides. That one was 1.6 to 1.8 times too high for five of nine films with much La or Zr, and only 0.4 to 0.6 of the four highest measured constants, those of Nb₂O₅, SrTa₂O₆, LaLuO₃ and a bismuth borate.", "electronic_dielectric_constant": 3.74, "static_dielectric_constant": 12.0, "mean_born_charges_e": {"O": -1.96, "Si": 3.23, "Sn": 4.0, "Zn": 2.14}}, "run_times": ["r²SCAN+rVV10 relaxation, perturbation theory with a field and Allen–Feldman sums in our DFT code (101 atoms): 563 s on 16 vCPUs (AMD EPYC)."]}